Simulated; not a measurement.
{"formula": "Ru2As3P", "space_group": "Pm", "property": "Pockels effect", "method": {"name": "r²SCAN perturbation theory for χ⁽²⁾, the Raman tensors, the Born charges and the vibrations at Γ, in a clamped cell at 0 K and at low optical frequency", "program": "The DFT code, with our own scripts for combining those by Veithen, Gonze and Ghosez's formula", "known_error": "In our tests on three crystals whose gaps in r²SCAN are under 1.5 eV, CdSe's r was 0.9 times the measured one, GaAs's 1.4 times, and CuCl's had the wrong sign."}, "notes": ["r is in Voigt's notation, with x, y and z along a, b and c. Symmetry gives the entries that aren't listed, and all change sign in the inverted crystal.", "Each largest value is over all polarisations of the light and directions of the field. The field's sense, which isn't given, is the one that makes r positive, and its parts' signs follow that.", "A field E changes the refractive index n by −n³rE/2.", "The electrons' and the ions' parts are given for the six largest entries only."], "caution": "The crystal's structure or ground state is in some doubt; see the notes after the results.", "structure": {"cell": {"a": 5.358, "b": 2.974, "c": 6.131, "beta": 90.84}, "sites": [["Ru", "1a", 0, 0, 0], ["Ru", "1b", 0.482, 0.5, 0.4851], ["As", "1a", 0.1577, 0, 0.6285], ["As", "1a", 0.8163, 0, 0.3608], ["As", "1b", 0.6494, 0.5, 0.8681], ["P", "1b", 0.3142, 0.5, 0.1279]], "relaxed_in": "r²SCAN", "starting_structure": "a calculated one from the Open Quantum Materials Database"}, "values": {"largest_r_pm_per_V": 1.22, "largest_n3r_pm_per_V": 99.1, "largest_n3r_over_the_permittivity_along_the_field_pm_per_V": 3.46, "of_the_largest_r": {"light_polarised": "at θ = 74° from z and φ = 127° from x", "field": "at θ = 63° from z and φ = 155° from x", "electrons_part_pm_per_V": 0.65, "ions_part_pm_per_V": 0.57, "clamped_permittivity_along_the_field": 29.4, "vibrations_that_give_most": [{"frequency_cm-1": 250, "part_pm_per_V": 0.32, "kinetic_energy": "67% on As and 33% on Ru"}, {"frequency_cm-1": 210, "part_pm_per_V": 0.26, "kinetic_energy": "61% on Ru and 37% on As"}, {"frequency_cm-1": 262, "part_pm_per_V": 0.1, "kinetic_energy": "81% on P and 17% on Ru"}]}, "of_the_largest_n3r": {"light_polarised": "at θ = 61° from z and φ = 159° from x", "field": "at θ = 63° from z and φ = 164° from x", "refractive_index": 4.45, "r_pm_per_V": 1.12, "electrons_part_pm_per_V": 0.74, "ions_part_pm_per_V": 0.39, "vibrations_that_give_most": [{"frequency_cm-1": 210, "part_pm_per_V": 0.24, "kinetic_energy": "61% on Ru and 37% on As"}, {"frequency_cm-1": 250, "part_pm_per_V": 0.23, "kinetic_energy": "67% on As and 33% on Ru"}]}, "of_the_largest_n3r_over_the_permittivity": {"light_polarised": "at θ = 62° from z and φ = 180° from x", "field": "at θ = 63° from z and φ = 180° from x", "refractive_index": 4.49, "r_pm_per_V": 1.09, "electrons_part_pm_per_V": 0.75, "ions_part_pm_per_V": 0.34, "clamped_permittivity_along_the_field": 28.5, "vibrations_that_give_most": [{"frequency_cm-1": 210, "part_pm_per_V": 0.24, "kinetic_energy": "61% on Ru and 37% on As"}, {"frequency_cm-1": 250, "part_pm_per_V": 0.23, "kinetic_energy": "67% on As and 33% on Ru"}]}, "r_pm_per_V": {"r11": 1.03, "r21": 0.98, "r23": -0.62, "r31": 0.51, "r33": -0.48, "r62": 0.35, "r42": -0.34, "r13": -0.34, "r53": 0.14, "r51": -0.07}, "electrons_parts_pm_per_V": {"r11": 0.77, "r21": 0.2, "r23": -0.56, "r31": 0.13, "r33": -0.36, "r62": 0.16}, "ions_parts_pm_per_V": {"r11": 0.26, "r21": 0.78, "r23": -0.06, "r31": 0.38, "r33": -0.12, "r62": 0.19}, "refractive_indices_for_light_polarised": {"along b": 4.045, "at θ = 85° from z and φ = 0° from x": 4.409, "at θ = 5° from z and φ = 180° from x": 4.702}}, "ground_state": {"method": "r²SCAN", "program": "dft", "energy_above_hull_meV_per_atom": 12, "magnetic_order": "none"}, "notes_on_the_results": {"notes": ["The electrons' response keeps r²SCAN's own gap, which is about 0.6 eV on its k-mesh, though a mesh can miss the band edges. The cell is clamped, as above its acoustic resonances, so the part that a piezoelectric strain adds is left out.", "The remaining notes are on the crystal's structure and ground state.", "In r²SCAN, a gap as narrow as this crystal's is often half the real one, or less."]}, "run_times": {"this_property": ["r²SCAN DFPT Raman tensors and χ⁽²⁾ with their ground state (6 atoms, 160 k-points, 1,620-point k-mesh for the density and further k-points of its own for the field's response): 5.4 min on 16 vCPUs (AMD EPYC).", "r²SCAN DFPT Γ-point phonons, permittivity and Born charges with their ground state (6 atoms, 216 k-points, 900-point k-mesh for the density and further k-points of its own for the field's response): 78 s on 16 vCPUs (AMD EPYC).", "Together these used 1.8 vCPU-hours."]}}